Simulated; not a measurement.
{"title": "F• breaking the Ge–Ge back bond of (*Ge)₃GeCl, on Ge(111), with one Cl on each top Ge atom", "sort": "a radical's attack on a back bond", "process": "chemical etching, by neutral molecules or atoms in a vacuum, with no ions, light or solvent", "equation": "(*Ge)₃GeCl + F(g) → (*Ge)₂GeClF + *Ge•", "notation": "A star marks an atom that is bound to the rest of the solid, a dot a dangling bond, and (g) one molecule or atom in the gas.", "surface": "Ge(111), with one Cl on each top Ge atom.", "molecules": ["F, fluorine atom"], "series": [{"series": "A radical breaks one of a surface atom's bonds (the surface: Ge(111), with one Cl on each top Ge atom; the site: 1; the bond: to *Ge (a back bond); the atom's end groups: Cl; the atom's bonds to the solid: 3; the atom that the radical attacks: the reacting one)", "what_changes": "the etchant", "here": "F"}, {"series": "A radical breaks one of a surface atom's bonds (the etchant: F; the atom's end groups: Cl; the atom's bonds to the solid: 3; the atom that the radical attacks: the reacting one; the kind of bond: one to the solid)", "what_changes": "the surface and its site", "here": "Ge(111), with one Cl on each top Ge atom; site 1; (*Ge)₃GeCl; bond to *Ge (a back bond)"}, {"series": "A radical breaks one of a surface atom's bonds (the etchant: F; the surface: Ge(111), with one Cl on each top Ge atom; the site: 1; the atom's end groups at first: Cl; the atom that the radical attacks: the reacting one; the kind of bond: one to the solid; the earlier steps' gas: Cl₂)", "what_changes": "the number of earlier steps on that atom", "here": "0, (*Ge)₃GeCl, bond to *Ge (a back bond)"}], "method": {"slab": "The slab was cut from the bulk crystal, with 3 bilayers and an H-capped back. The lowest bilayer and its H are held. For this record DFT relaxed all but the 27 held atoms of the slab's 72 (Ge₅₄H₉Cl₉), in a periodic cell of 12.00 by 12.00 Å at 120° (1.25 nm²) that is 25 Å high. The cell's sides and the held atoms' places were set beforehand, with our DFT code, another plane-wave PAW code.", "dft": "Plane-wave PAW DFT in VASP 6.6.1, with a cutoff of 500 eV, a 2×2 mesh of k-points shifted from Γ by 0.5 and 0.5 of a step, Gaussian smearing of 0.01 eV and a dipole correction. Each gas is one molecule in a box, at the same cutoff. The PAW datasets are VASP's Cl_h, F_GW_new, Ge_GW, Ge_d and H_GW, whose projectors are applied in real space on slabs. Of an element's two, the one with the d shell as valence is for its atoms in the bonds that the search named, those that leave, those bound to N, O or F before the step, and a gas's. Structures were converged on r²SCAN+rVV10's own forces, to 0.03 eV/Å unless a doubt says otherwise, by our optimiser, in which a learned potential only chooses the next point. Each energy is then a single point from a fresh start, with its total moment held at a whole number. Where a closed shell on a slab had orbitals that polarise easily, or a narrow gap, a start with opposed moments was tried too, and a triplet if that won, if the gap was narrow or, in r²SCAN+rVV10, if one atom had filled and empty levels close together. A molecule with a small gap was tried at other total moments. Other methods began from r²SCAN+rVV10's moments, and on a slab kept an open shell's total. The lowest state is given, and that search can miss a lower one. The values in HSE06-D3(BJ), rev-vdW-DF2 and RPBE are such single points on r²SCAN+rVV10's structures, and not those methods' own minima or saddles. RPBE has no dispersion term, so can put a state that dispersion binds, as it does a large adsorbed molecule, far too high. Short launches in RPBE start each run, seed its spins, and print the charges of r²SCAN+rVV10's orbitals, which they then hold still. Their energies and forces, of which VASP can warn, aren't used. HSE06's exact exchange is on VASP's coarser grid (PRECFOCK = Fast), which by an estimate puts about 1% of such cases off by 0.02 to 0.05 eV, or over 10% of a small value.", "search": "Paths were searched with the potential PET-MAD (PET-MAD-S 1.6, learned from r²SCAN without spin), with D3(BJ) added. From 3 choices of reacting atoms it relaxed 80 poses with the bonds half made, tried to climb from 7 of them to saddles, and drove the bonds from 26 other starts, and found 0 paths. A path, or another reaction altogether, may exist. Beside those counts, a second search from 27 new starts, with another learned potential, offered DFT no further path. Paths that begin after some other reaction were refused. Products with no other broken bond were also sought from every side of the bond. In a further try DFT led the etchant to the bond along 2 open lines, which PET-MAD had helped to choose. On a line, one of the etchant's atoms was held near points 0.2 Å apart while the rest relaxed roughly, and was then let go. Saddles were sought freely from the humps of any line that ended as asked. Of 2 starts, none gave the step's new bonds with no other change, and 2 took the etchant to another atom or bond.", "zero_point_terms": "They are harmonic, from the vibrations of 9 atoms at and around the reacting bonds, with all the others held. DFT's are from central differences of 0.03 Å, which soften the turning of an X–H, so that a free H₂'s or HF's reads up to about 200i cm⁻¹. "}, "known_errors": ["For five abstractions of H from silanes and germane by H or Br atoms in the gas, whose measured activation energies are 0.03 to 0.22 eV, r²SCAN+rVV10 and HSE06-D3(BJ) gave no barrier, and CCSD(T) on r²SCAN+rVV10's paths was 67% too low, so all missed our mark. The highest step of one atom's removal didn't predict the measured activation energies of eight whole etches of Si and SiO₂, and missed our mark. Three of those, all by halogens or their atoms, had a stage for which no path to a stable product was found, and the other five were off by 0.8 eV on average (about 80%). These checks, and any counts of repeated searches, are from calculations in our DFT code, another code. The quickest 26 of 28 steps that were searched afresh in both codes had the same sort of outcome, though in one a search found only a part of the path. Their r²SCAN+rVV10 barriers and other energies differed by a mean 0.018 eV (under 2%), and by at most 0.05 eV but for two reaction energies (0.13 and 0.28 eV), whose searches probably found different products. The other 2 weren't compared.", "In a random 44 steps with a whole barrier, a harder search from another seed moved that by a mean 0.04 eV (3%), and lowered no highest saddle by over 0.05 eV, but in two it found only a barrier 0.3 or 0.5 eV (5 or 48%) higher. Of eight with a partial or stray path, it lowered one by 1.05 eV (75% of those barriers' mean). Of 11 with no barrier, it gave a saddle in one. ", "Energies are electronic ones, extrapolated to no smearing, with no zero-point, thermal or entropy terms and no spin–orbit coupling. They hold for this slab and coverage, and the slab's size wasn't varied for this case.", "So the lack of a path doesn't show that this step is hard."], "doubts": ["Semilocal DFT spreads an unpaired electron too widely, which usually lowers a radical's barriers, and can remove them."], "reacting_bonds": {"mechanism_searched": "The radical binds to the reacting Ge atom, and the bond parts. An attack on the bond's other atom is another step.", "where_the_product's_search_began": "directly", "bonds_to_form": ["Ge46–F73"], "bonds_to_break": ["Ge46–Ge39"]}, "outcome": "No path for this step was found, so the barrier is unknown. The search ended thus: “The search with the potential found no path.” The product is the lowest that a separate search with the potential found, relaxed by DFT.", "values": [{"quantity": "barrier", "definition": "No path was found.", "eV": null}, {"quantity": "reaction energy"}], "notes": ["HSE06-D3(BJ)'s values, and any that build on them, are less sure for the surface after the step, where r²SCAN+rVV10's gap is under 0.3 eV, since exact exchange on so few k-points can open a false gap."], "states": {"about": "All of these are r²SCAN+rVV10's, unless a key names another method. An atom's number is its place in the cell, and a bonded neighbour is any atom within about 1.3 times the sum of the covalent radii, which at a saddle can be a mere contact. Energies count from the surface before the step, with any arriving gas far away. An atom's moment is that within its Voronoi cell. A slab's gap and edges are those of the whole thin slab at its k-points, surface states and underside included, so they aren't the material's own. Those points omit Γ, so they can overstate even the slab's gap, and serve only to compare states. The dipole is the whole cell's, and is positive where its positive end is on top. Bader's charges are left out where their basins were doubtful, and on a slab with covalent bonds between like atoms, where their signs can mislead. Hirshfeld's are on another scale, and are usually several times smaller. ", "in_order": [{"state": "the surface before the step", "is": "a minimum", "lengths_Å": {"Ge46–Ge39": 2.44}, "bonded_neighbours_Å": {"Ge39": "Ge46 2.44, Ge54 2.44, Ge48 2.44, Ge30 2.45", "Ge46": "Cl64 2.15, Ge39 2.44, Ge40 2.44, Ge37 2.44"}, "hirshfeld_charges_e": {"Ge39": -0.01, "Ge46": 0.11}, "gap_eV": {"r²SCAN+rVV10": 1.37, "HSE06-D3(BJ)": 1.72}, "band_edges_from_the_vacuum_eV": {"r²SCAN+rVV10": {"highest_filled": -6.28, "lowest_empty": -4.91}, "HSE06-D3(BJ)": {"highest_filled": -6.53, "lowest_empty": -4.81}}, "dipole_e_Å": -1.17}, {"state": "the arriving gas", "is": "an atom of F", "bonded_neighbours_Å": {"F73": "none"}, "hirshfeld_charges_e": {"F73": 0.0}, "moments_muB": {"molecule": 1.0, "F73": 1.0}}, {"state": "the surface after the step", "is": "a minimum", "lengths_Å": {"Ge46–F73": 1.78, "Ge46–Ge39": 3.01}, "bonded_neighbours_Å": {"Ge39": "Ge30 2.43, Ge48 2.43, Ge54 2.43, Ge46 3.01", "Ge46": "F73 1.78, Cl64 2.15, Ge37 2.46, Ge40 2.46, Ge39 3.01", "F73": "Ge46 1.78"}, "hirshfeld_charges_e": {"Ge39": 0.02, "Ge46": 0.23, "F73": -0.19}, "moments_muB": {"cell": 1.0, "Ge39": 0.42}, "gap_eV": {"r²SCAN+rVV10": 0.23, "HSE06-D3(BJ)": 0.53}, "band_edges_from_the_vacuum_eV": {"r²SCAN+rVV10": {"highest_filled": -6.14, "lowest_empty": -5.91}, "HSE06-D3(BJ)": {"highest_filled": -6.38, "lowest_empty": -5.85}}, "dipole_e_Å": -1.2}]}, "structures": {"about": "Positions in Å of the reacting groups and the atoms that hold them, with the vacuum along +z. The minima and saddles are r²SCAN+rVV10's. The slab is periodic in its plane, so two bonded atoms may be printed a cell apart.", "the surface before the step": "Ge30 4.02 4.62 11.62; Ge37 2.01 8.08 14.07; Ge39 4.01 4.62 14.06; Ge40 6.01 8.08 14.07; Ge46 4.01 6.93 14.85; Ge48 6.01 3.47 14.84; Ge54 2.01 3.46 14.84; Cl64 4.01 6.92 17.00", "the surface after the step": "Ge30 4.00 4.61 11.56; Ge37 1.98 8.10 14.15; Ge39 4.00 4.68 13.98; Ge40 6.03 8.10 14.15; Ge46 4.00 7.37 15.33; Ge48 5.97 3.52 14.82; Ge54 2.03 3.52 14.83; Cl64 4.00 8.45 17.18; F73 4.01 5.79 16.17"}, "run_times": ["search for the step's paths with the learned potential PET-MAD and D3(BJ), 2 runs (73 atoms): 2,331 to 2,934 s each on 16 vCPUs (AMD EPYC).", "starts for a second search with the learned potential PET-MAD and D3(BJ), 2 runs (73 atoms): 71 to 112 s each on 8 vCPUs (AMD EPYC).", "searches for saddles and their ends with a learned potential, and not DFT, 2 runs (73 atoms): 35 to 47 s each on one shared H100.", "search for the lowest product with the learned potential PET-MAD and D3(BJ) (73 atoms): 190 s on 16 vCPUs (AMD EPYC).", "r²SCAN+rVV10 relaxation in VASP, with the learned potential PET-MAD choosing the steps (72 atoms): 1,222 s on 16 vCPUs (Intel Xeon).", "r²SCAN+rVV10 single point in VASP, after a rough start in RPBE, 8 runs (72 to 73 atoms): 305 to 1,521 s each on 32 vCPUs (AMD EPYC).", "r²SCAN+rVV10 relaxation of a molecule in VASP, with the learned potential PET-MAD choosing the steps (1 atoms): 161 s on 8 vCPUs (AMD EPYC).", "r²SCAN+rVV10 single point of a molecule in VASP, after a rough start in RPBE (1 atoms): 310 s on 8 vCPUs (AMD EPYC).", "r²SCAN+rVV10 relaxation in VASP, with the learned potential PET-MAD choosing the steps, 4 runs (72 to 73 atoms): 444 to 20,542 s each on 32 vCPUs (AMD EPYC, Intel Xeon).", "rev-vdW-DF2 single point of a molecule in VASP, after a rough start in RPBE (1 atoms): 134 s on 8 vCPUs (AMD EPYC).", "RPBE single point of a molecule in VASP, after a rough start in RPBE (1 atoms): 74 s on 8 vCPUs (AMD EPYC).", "HSE06-D3(BJ) single point of a molecule in VASP, after a rough start in RPBE (1 atoms): 70 s on 8 vCPUs (AMD EPYC).", "rev-vdW-DF2 single point in VASP, after a rough start in RPBE (72 atoms): 291 s on 16 vCPUs (AMD EPYC).", "RPBE single point in VASP, after a rough start in RPBE (72 atoms): 390 s on 16 vCPUs (Intel Xeon).", "HSE06-D3(BJ) single point in VASP, after a rough start in RPBE, 5 runs (72 to 73 atoms): 1,087 to 3,543 s each on 32 vCPUs (AMD EPYC, Intel Xeon).", "rev-vdW-DF2 single point in VASP, after a rough start in RPBE, 4 runs (73 atoms): 301 to 473 s each on 32 vCPUs (AMD EPYC).", "RPBE single point in VASP, after a rough start in RPBE, 4 runs (73 atoms): 273 to 323 s each on 32 vCPUs (AMD EPYC, Intel Xeon).", "r²SCAN+rVV10 force constants by finite differences in VASP, 6 runs (72 to 73 atoms): 3,639 to 14,838 s each on 32 vCPUs (AMD EPYC, Intel Xeon).", "r²SCAN+rVV10 force constants by finite differences in VASP (1 atoms): 481 s on 8 vCPUs (AMD EPYC).", "single points on a second search's paths with the learned potential PET-MAD and D3(BJ) (73 atoms): 27 s on 4 vCPUs (AMD EPYC).", "r²SCAN+rVV10 search for saddles and their ends in VASP, with the learned potential PET-MAD choosing the steps (73 atoms): 4,725 s on 32 vCPUs (AMD EPYC).", "search for open lines to the bond with the learned potential PET-MAD and D3(BJ) (73 atoms): 545 s on 16 vCPUs (AMD EPYC).", "r²SCAN+rVV10 search for a direct attack in VASP, with the learned potential PET-MAD choosing the steps, 5 runs (73 atoms): 32,928 to 40,708 s each on 32 vCPUs (AMD EPYC).", "search for an intact product with the learned potential PET-MAD and D3(BJ) (73 atoms): 172 s on 16 vCPUs (AMD EPYC)."]}